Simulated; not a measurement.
{"formula": "C20H12Ag2O4", "space_group": "C2/c", "property": "one free layer's structure and bands, and the energy to peel it off the crystal", "method": {"name": "r²SCAN+rVV10, with HSE06 for the gap that is marked so", "program": "dft", "known_error": "In our tests its exfoliation energies lay within the wide scatter of measurements for three crystals and 35% under the one measurement for a fourth, the gaps of 11 monolayers were on average a fifth narrower than tunnelling spectra give on a substrate (which itself narrows them), and the ionisation energies of three dichalcogenides were within 0.15 eV of the usual values on a substrate, so that with the narrow gaps their affinities came out 0.4 to 0.6 eV too large, while wide-gap BN's ionisation energy was 1.5 eV too small. Those tests were all without HSE06."}, "notes": ["The layer's values leave out spin–orbit coupling.", "The shortest contact between the crystal's layers is H–H.", "The layer was relaxed with about 14 Å of vacuum between its images, keeping its symmetry, and wasn't tested for distortions or unstable vibrations. Its cell is converged to about 0.3% by its stress, with any steps made between relaxations in fixed cells.", "The space group and the ground state are the bulk crystal's, as are the sizes of the errors in the later notes, though their warnings about the method hold for the layer too.", "The remaining notes are on the crystal's structure and ground state.", "r²SCAN+rVV10 puts Cu's and Ag's filled d levels too high, so such a compound's gap is typically 0.6 to 1.1 eV too narrow, and can close."], "caution": "Some of these results are doubtful; see the notes after them.", "values": {"exfoliation_energy_meV_per_Å2": 13.6, "exfoliation_energy_meV_per_atom": 19, "layer_band_gap_eV": 2.71, "layer_gap_is_direct": true, "layer_valence_top_at": "Γ", "layer_conduction_bottom_at": "Γ", "layer_band_gap_hse06_eV": 3.8, "layer_ionisation_energy_eV": 5.02, "layer_electron_affinity_eV": 2.32, "layer_magnetic_order": "none", "layer_thickness_between_outermost_nuclei_Å": 9.29, "layer_strain_when_freed_percent": 0.0, "layer_spacing_in_the_crystal_Å": 7.55, "shortest_contact_between_layers_Å": 2.03}, "structure": {"free_layer": {"layer_group_in_its_standard_setting": "p2/b11", "cell": {"a": 9.262, "b": 11.149, "gamma": 90.0}, "columns": ["element", "x", "y", "height_Å"], "atoms": [["Ag", 0.103, 0.6436, -0.195], ["Ag", 0.603, 0.3564, -0.195], ["Ag", 0.397, 0.6436, 0.195], ["Ag", 0.897, 0.3564, 0.195], ["H", 0.3644, 0.5546, -4.643], ["H", 0.8644, 0.4454, -4.643], ["H", 0.1124, 0.5107, -4.085], ["H", 0.6124, 0.4893, -4.085], ["H", 0.2639, 0.7385, -3.569], ["H", 0.7639, 0.2615, -3.569], ["H", 0.2585, 0.3977, -2.476], ["H", 0.7585, 0.6023, -2.476], ["H", 0.4097, 0.8512, -1.954], ["H", 0.9097, 0.1488, -1.954], ["H", 0.1144, 0.0259, -1.722], ["H", 0.6144, 0.9741, -1.722], ["H", 0.3856, 0.0259, 1.722], ["H", 0.8856, 0.9741, 1.722], ["H", 0.0903, 0.8512, 1.954], ["H", 0.5903, 0.1488, 1.954], ["H", 0.2415, 0.3977, 2.476], ["H", 0.7415, 0.6023, 2.476], ["H", 0.2361, 0.7385, 3.569], ["H", 0.7361, 0.2615, 3.569], ["H", 0.3876, 0.5107, 4.085], ["H", 0.8875, 0.4893, 4.085], ["H", 0.1356, 0.5546, 4.643], ["H", 0.6356, 0.4454, 4.643], ["C", 0.4279, 0.6052, -3.928], ["C", 0.9279, 0.3948, -3.928], ["C", 0.0673, 0.4317, -3.612], ["C", 0.5673, 0.5683, -3.612], ["C", 0.372, 0.7078, -3.334], ["C", 0.872, 0.2922, -3.334], ["C", 0.1495, 0.3681, -2.694], ["C", 0.6495, 0.6319, -2.694], ["C", 0.4542, 0.7716, -2.414], ["C", 0.9542, 0.2284, -2.414], ["C", 0.0931, 0.2665, -2.057], ["C", 0.5931, 0.7335, -2.057], ["C", 0.1737, 0.2012, -1.003], ["C", 0.6737, 0.7988, -1.003], ["C", 0.173, 0.0762, -0.972], ["C", 0.673, 0.9238, -0.972], ["C", 0.25, 0.0139, 0.0], ["C", 0.25, 0.2629, 0.0], ["C", 0.25, 0.397, 0.0], ["C", 0.25, 0.8797, 0.0], ["C", 0.75, 0.1203, 0.0], ["C", 0.75, 0.603, 0.0], ["C", 0.75, 0.7371, 0.0], ["C", 0.75, 0.9861, 0.0], ["C", 0.327, 0.0762, 0.972], ["C", 0.827, 0.9238, 0.972], ["C", 0.3263, 0.2012, 1.003], ["C", 0.8263, 0.7988, 1.003], ["C", 0.4069, 0.2665, 2.057], ["C", 0.9069, 0.7335, 2.057], ["C", 0.0458, 0.7716, 2.414], ["C", 0.5458, 0.2284, 2.414], ["C", 0.3505, 0.3681, 2.694], ["C", 0.8505, 0.6319, 2.694], ["C", 0.128, 0.7078, 3.334], ["C", 0.628, 0.2922, 3.334], ["C", 0.4327, 0.4317, 3.612], ["C", 0.9327, 0.5683, 3.612], ["C", 0.0721, 0.6052, 3.928], ["C", 0.5721, 0.3948, 3.928], ["O", 0.1539, 0.8284, -0.692], ["O", 0.6539, 0.1716, -0.692], ["O", 0.3673, 0.4494, -0.265], ["O", 0.8673, 0.5506, -0.265], ["O", 0.1327, 0.4494, 0.265], ["O", 0.6327, 0.5506, 0.265], ["O", 0.3461, 0.8284, 0.692], ["O", 0.8461, 0.1716, 0.692]], "relaxed_in": "r²SCAN+rVV10"}, "bulk_crystal": {"cell": {"a": 16.413, "b": 11.149, "c": 9.262, "beta": 113.12}, "sites": [["Ag", "8f", 0.0132, 0.1447, 0.407], ["H", "8f", 0.1055, 0.4723, 0.9745], ["H", "8f", 0.1354, 0.3714, 0.1798], ["H", "8f", 0.1546, 0.0899, 0.8778], ["H", "8f", 0.1686, 0.4019, 0.6385], ["H", "8f", 0.2274, 0.5025, 0.9006], ["H", "8f", 0.2615, 0.2847, 0.3984], ["C", "4e", 0, 0.381, 0.25], ["C", "4e", 0, 0.5151, 0.25], ["C", "4e", 0, 0.7648, 0.25], ["C", "4e", 0, 0.8988, 0.25], ["C", "8f", 0.0591, 0.4221, 0.8775], ["C", "8f", 0.0621, 0.2971, 0.8788], ["C", "8f", 0.1329, 0.2365, 0.0119], ["C", "8f", 0.1653, 0.2896, 0.1611], ["C", "8f", 0.1737, 0.1306, 0.9926], ["C", "8f", 0.236, 0.24, 0.2854], ["C", "8f", 0.2253, 0.366, 0.7351], ["C", "8f", 0.2423, 0.0791, 0.1183], ["O", "8f", 0.0197, 0.0488, 0.6472], ["O", "8f", 0.0462, 0.3296, 0.3778]], "relaxed_in": "r²SCAN+rVV10", "starting_structure": "a measured one from the Crystallography Open Database"}}, "ground_state": {"method": "r²SCAN+rVV10", "program": "dft", "energy_above_hull_meV_per_atom": 230, "magnetic_order": "none"}, "notes_on_the_results": {"notes": ["The layer changes its shape when it's freed, with atoms moving by up to 0.7 Å.", "Where the edges lie is less sure than the gap, since other valleys may come close.", "In HSE06, by the DFT code, at the same positions and without spin–orbit coupling, the layer's gap is 3.80 eV, direct or nearly so. The crystal's gap in HSE06 is 3.72 eV."]}, "run_times": {"this_property": ["r²SCAN+rVV10 single point, 13 runs (76 atoms): from 9 s to 35 s (both of those: 24 k-points) on 16 vCPUs, summing to 4.1 min.", "r²SCAN+rVV10 relaxation in a fixed cell, 5 runs (76 atoms): from 26 s (24 k-points, 10 steps) to 1.9 min (6 k-points, cell with vacuum, 10 steps) on 16 vCPUs, summing to 5.0 min.", "r²SCAN+rVV10 single point with band energies, 2 runs (76 atoms, 6 k-points, cell with vacuum): 66 s (bands at 12 k-points) and 78 s (bands at 34 k-points) on 16 vCPUs (Intel Xeon).", "HSE06 single point with band energies, 2 runs (76 atoms): 74 s (12 k-points, bands at 2 k-points) and 2.0 min (4 k-points, bands at 1 k-point, cell with vacuum) on 32 vCPUs (Intel Xeon).", "Together these used 4.8 vCPU-hours."]}}